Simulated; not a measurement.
{"formula": "MgZr2Rh3", "space_group": "P4/mmm", "property": "electric field gradients and quadrupole couplings", "method": {"name": "r²SCAN", "program": "dft", "known_error": "In our tests on 74 crystals, 83 quadrupole couplings of various elements lay typically 10% from the measured ones, and within 25% four times in five, though small ones can be far off."}, "notes": ["The gradients are for atoms at rest. Vzz is the tensor's principal value of largest size. A coupling is the size of eQVzz/h, for the isotope's tabulated quadrupole moment Q (Stone, IAEA, INDC(NDS)-0833, 2021). A site's number counts its element's sites in the structure's order."], "caution": "Some of these results are doubtful; see the notes after them.", "values": {"sites": {"Mg": {"Vzz_1e21_V_per_m2": -0.01}, "Zr": {"Vzz_1e21_V_per_m2": 2.67, "asymmetry": 0.0, "isotope": "91Zr", "quadrupole_coupling_size_MHz": 11.3, "highest_NQR_line_MHz": 3.4}, "Rh1": {"Vzz_1e21_V_per_m2": -3.24, "asymmetry": 0.0}, "Rh2": {"Vzz_1e21_V_per_m2": -4.14, "asymmetry": 0.0}}}, "structure": {"cell": {"a": 3.29, "c": 9.379}, "sites": [["Mg", "1a", 0, 0, 0], ["Zr", "2g", 0, 0, 0.324], ["Rh", "1d", 0.5, 0.5, 0.5], ["Rh", "2h", 0.5, 0.5, 0.17]], "relaxed_in": "r²SCAN", "starting_structure": "a calculated one from the Alexandria database"}, "ground_state": {"method": "r²SCAN", "program": "dft", "energy_above_hull_meV_per_atom": 44, "magnetic_order": "none"}, "notes_on_the_results": {"notes": ["At Mg, a coarser mesh of k-points changes the gradient by 89%.", "At Zr, Rh1 and Rh2, a coarser mesh of k-points may change the gradient by up to a quarter, or by 0.04 × 10²¹ V/m² where it is small.", "At Mg the asymmetry comes out as 0.00, with Vzz along c (towards a neighbouring Zr), and 25Mg's coupling and highest NQR line as 0.046 and 0.014 MHz. Only Vzz is given as a value, and it shows only that the gradient is near zero, since in a metal so small a one may be mostly the k-mesh's noise."]}, "run_times": {"this_property": ["r²SCAN single point with electric field gradients (6 atoms, 3,888 k-points): 11 s on 16 vCPUs (AMD EPYC).", "r²SCAN single point with electric field gradients (6 atoms, 1,960 k-points): 24 s on 4 vCPUs (Intel Xeon).", "Together these used 4.5 vCPU-minutes."]}}